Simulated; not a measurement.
{"formula": "AgMg2AlSe4", "space_group": "I-42m", "property": "point defect", "of": {"defect": "Li on Mg's site"}, "method": {"name": "HSE06 supercell at one k-point, with the atoms held where r²SCAN+rVV10 left them after a search in PBEsol, and corrected for its size", "program": "VASP 6.6.1, with our DFT code for the band gap and the permittivities, and pydefect 0.10.1 for the correction", "known_error": "Only two deep acceptors' levels were checked, which were 0.06 and 0.13 eV deeper than measured; it binds localised holes less deeply than our study in r²SCAN, by up to 2 eV in the widest gaps."}, "notes": ["Charges from +3 to −1 were calculated, in a supercell of 48 atoms whose images lie 11.0 Å apart. There, at one mean-value k-point, away from Γ, VASP relaxed 15 defect structures with PBEsol, and then, with r²SCAN+rVV10, the best at each charge that the defect held. A relaxation stops, often at its first step in the second functional, once it is predicted to gain under 4 meV more in the first or 8 meV in the second, and that gain is counted. One that runs out of steps may have up to 50 meV left. The size correction (after Kumagai and Oba) uses a static permittivity of 7.2 to 7.4 by axis.", "Only the nearest neighbours are listed, so longer bonds may be left out.", "The remaining notes are on the crystal's structure and ground state.", "r²SCAN+rVV10 puts Cu's and Ag's filled d levels too high, so such a compound's gap is typically 0.6 to 1.1 eV too narrow, and can close."], "caution": "Some of these results are doubtful; see the notes after them.", "structure": {"cell": {"a": 5.972, "c": 11.287}, "sites": [["Ag", "2a", 0, 0, 0], ["Mg", "4d", 0, 0.5, 0.25], ["Al", "2b", 0, 0, 0.5], ["Se", "8i", 0.2305, 0.2305, 0.3775]], "relaxed_in": "r²SCAN+rVV10", "starting_structure": "a calculated one from the Alexandria database"}, "values": {"host_band_gap_eV": 2.91, "stable_charges": [0, -1], "further_charges_may_be_stable": true, "transition_levels": [{"charges": "0/-1", "above_valence_band_eV": 0.43, "below_conduction_band_eV": 2.47}]}, "ground_state": {"method": "r²SCAN+rVV10", "program": "our DFT code", "energy_above_hull_meV_per_atom": 10, "magnetic_order": "none"}, "notes_on_the_results": {"notes": ["VASP then ran HSE06 on three of the defect's structures and on the perfect cell, with the atoms held. Those are the states that were stable in r²SCAN or might become so, and the hybrid hasn't tested any other charge. The valence-band top is the perfect cell's highest level, moved by r²SCAN's step from its k-point to the true top, and the gap of 2.9 eV is HSE06's by our DFT code.", "As the Fermi level rises through the gap, the defect's charge goes from 0 to −1. (0/−1) lies 0.43 eV above the valence-band top and 2.47 eV below the conduction-band bottom. No positive state was found to be stable in the gap (but no starting structure put a second hole into the first one's distortion).", "Counting from the valence-band top, the study from r²SCAN+rVV10's energies, in the same gap, has (0/−1) at 0.66 eV. That study's energy at a charge of 0 isn't plain r²SCAN's, whose self-interaction tends to spread a carrier. The trapped hole's energy is taken from its orbital, as calculated in the same structure without that carrier.", "At a charge of −1, it has 4 Se at 2.51 Å, where Mg had 4 Se at 2.56 Å. At a charge of 0, with one unpaired electron and 60% of the atoms' spin on five Se and two Ag, it has 4 Se at 2.52 Å, where Mg had 4 Se at 2.56 Å.", "With self-interaction taken out, the study in r²SCAN traps a hole 0.66 eV from the valence-band top, at a charge of 0. Methods can differ by half an eV or more on such a carrier, even on one structure.", "HSE06 often makes so wide a gap too narrow, by a few tenths of an eV or, in the widest, by over 2 eV, so levels may lie further from one edge or both than is given, and one just inside the true gap may be missed."]}, "run_times": {"this_property": ["Our DFT code, r²SCAN single point, 2 runs (8 atoms): 6 s (75 k-points) and 15 s (200 k-points) on 4 vCPUs (Intel Xeon).", "Our DFT code, r²SCAN single point with band energies, 3 runs (8 atoms): from 6 s (75 k-points, bands at 10 k-points) to 13 s (75 k-points, bands at 50 k-points) on 4 vCPUs (Intel Xeon), summing to 28 s.", "Our DFT code, HSE06 single point with band energies (8 atoms, 75 k-points, bands at 1 k-point): 47 s on 16 vCPUs (AMD EPYC).", "Our DFT code, r²SCAN DFPT Γ-point phonons, permittivity and Born charges with their ground state (8 atoms, 75 k-points, further k-points of its own for the field's response): 67 s on 4 vCPUs (Intel Xeon 6975P-C).", "pydefect, finite-size charge corrections, 22 runs: 2 to 5 s each on 4 vCPUs, summing to 65 s.", "Its runs, timed or not, include those on the perfect crystal, and the semilocal search for the defect's structures."]}}